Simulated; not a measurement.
{"formula": "Ti3Pd2Zn3", "space_group": "Immm", "property": "magnetic ground state among collinear orders", "method": {"name": "r²SCAN", "program": "dft", "known_error": "On metals with no moment on V to Ni or in an f shell in our tests, it told rightly whether a magnet has a net moment or is an antiferromagnet in 4 of 7, gave moments to 7 of 18 that have no magnetic order, and made weak magnets' moments several times too large. Its competing phases and elements may have used any of our builds. Put on one zero, their energies agreed within 0.13 meV per atom in nine of ten, but about one magnetic run in fifty ended in another state."}, "notes": ["The moments are spins alone, and a site's is that within a sphere whose radius is about 0.4 of its atom's shortest bond.", "A label such as Ti1 counts that element's sites, in the structure's order.", "r²SCAN can give a metal moments that are too large, or that the real one lacks, and can choose the wrong order."], "caution": "Some of these results are doubtful; see the notes after them.", "values": {"magnetic_order": "antiferromagnetic", "kind_of_order_is_decided_in_this_method": true, "net_moment_μB_per_formula_unit": 0.0, "site_moments_μB": {"Ti1": [0.83, -0.83], "Ti2": [0.14, -0.14]}, "list_of_orders": [{"order": "the ground state's order (spins opposed in none of the Ti1–Ti1 pairs at 3.86 Å and all at 3.99 Å)", "energy_meV_per_magnetic_atom": -17.4}, {"order": "spins opposed in none of the Ti1–Ti1 pairs at 3.86 Å, none at 3.99 Å and all of the Ti2–Ti2 pairs at 4.65 Å (0.4 to 0.8 μB on Ti)", "energy_meV_per_magnetic_atom": -17.2}, {"order": "spins opposed in all of the Ti1–Ti1 pairs at 3.86 Å, none at 3.99 Å and half of the Ti2–Ti2 pairs at 4.65 Å (0.5 to 0.7 μB on Ti)", "energy_meV_per_magnetic_atom": -16.8}, {"order": "parallel spins", "energy_meV_per_magnetic_atom": 0}]}, "structure": {"cell": {"a": 3.839, "b": 4.001, "c": 15.607}, "sites": [["Ti", "2a", 0, 0, 0], ["Ti", "4j", 0.5, 0, 0.3693], ["Pd", "4i", 0, 0, 0.2473], ["Zn", "2c", 0.5, 0.5, 0], ["Zn", "4j", 0.5, 0, 0.127]], "relaxed_in": "r²SCAN", "starting_structure": "a calculated one from the Alexandria database"}, "ground_state": {"method": "r²SCAN", "program": "dft", "energy_above_hull_meV_per_atom": 46}, "notes_on_the_results": {"notes": ["By their coarse meshes of k-points, the list's energies can be several meV off.", "Spins are parallel out to 3.84 Å, and opposed in all of the Ti1–Ti1 pairs at 4.00 Å and in all at 5.54 Å. The spins form alternating (011) layers, 3.9 Å apart.", "This is the lowest state found from 12 collinear starts. The list's distances and energies, per magnetic atom, are from rougher runs with fewer k-points, on the structure relaxed from parallel spins. With the two compared states relaxed and with the full k-points, this state lies 18.6 meV per magnetic atom below parallel spins. The list leaves out further states, from +7.1 up. The atoms that count as magnetic here are 1/3 of the Ti.", "By our own fit to the orders' energies, the couplings compete. So a non-collinear order, which this search leaves out, is likely to be lower.", "In its magnetic order, a distortion strains the crystal by up to 0.2%, which is averaged out in the structure that is given."]}}